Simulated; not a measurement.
{"formula": "MgBe2P2", "space_group": "P-3m1", "property": "Seebeck coefficient against doping and temperature", "of": {"carriers": "holes"}, "method": {"name": "Boltzmann equation at a constant relaxation time, on HSE06's bands with spin–orbit coupling, as our own script fitted them to its levels and r²SCAN's", "program": "The DFT code and BoltzTraP2 26.3.1", "known_error": "In our only tests with gaps over 1 eV in r²SCAN, on three oxides and TiCoSb, whose gaps reach 2.2 eV, it fell short of all 14 measured coefficients, typically by a third."}, "notes": ["Each mass is that of one parabolic band with as many holes and the same conductivity or Seebeck coefficient.", "The values without an axis are for grains of all orientations side by side.", "While one sign of carrier conducts, the coefficient depends on how the relaxation time changes with energy, and not on its length. The second set of values has scattering in proportion to the density of states, which in doped crystals missed measurements by more, nearly always falling short, and sometimes had the wrong sign.", "Doping only moves the Fermi level in the static crystal's bands, which is crude at 10²¹ per cm³. Phonon drag and polarons are left out, and whether the crystal can be so doped or so heated isn't calculated."], "caution": "Some of these results are doubtful; see the notes after them.", "values": {"net_doping_per_cm3": [1e+18, 1e+19, 1e+20, 1e+21], "seebeck_coefficient_microvolt_per_K": {"300 K": [482, 293, 133, 35], "600 K": [592, 395, 208, 73], "900 K": [649, 452, 260, 107]}, "seebeck_coefficient_with_scattering_by_density_of_states_microvolt_per_K": {"300 K": [389, 207, 94, 4], "600 K": [520, 326, 156, 28], "900 K": [578, 386, 199, 55]}, "seebeck_coefficient_by_axis_microvolt_per_K": {"a": {"300 K": [482, 294, 136, 33], "600 K": [595, 398, 210, 69], "900 K": [650, 453, 259, 101]}, "c": {"300 K": [480, 287, 121, 48], "600 K": [579, 382, 196, 100], "900 K": [644, 450, 261, 136]}}, "conductivity_over_relaxation_time_1e18_per_ohm_m_s": {"300 K": [0.042, 0.42, 4.3, 43], "600 K": [0.043, 0.44, 4.4, 43], "900 K": [0.044, 0.44, 4.4, 43]}, "conductivity_over_relaxation_time_by_axis_1e18_per_ohm_m_s": {"a": {"300 K": [0.052, 0.52, 5.4, 56], "600 K": [0.055, 0.55, 5.6, 55], "900 K": [0.056, 0.56, 5.6, 54]}, "c": {"300 K": [0.022, 0.22, 2.2, 17], "600 K": [0.021, 0.21, 2.1, 19], "900 K": [0.021, 0.21, 2.0, 21]}}, "undoped_seebeck_coefficient_microvolt_per_K": {"600 K": -393, "900 K": -257}, "undoped_seebeck_coefficient_with_scattering_by_density_of_states_microvolt_per_K": {"600 K": -800, "900 K": -572}, "undoped_seebeck_coefficient_by_axis_microvolt_per_K": {"a": {"600 K": -162, "900 K": -85}, "c": {"600 K": -836, "900 K": -592}}, "undoped_conductivity_over_relaxation_time_1e18_per_ohm_m_s": {"600 K": 2.4e-05, "900 K": 0.0028}, "undoped_conductivity_over_relaxation_time_by_axis_1e18_per_ohm_m_s": {"a": {"600 K": 2.4e-05, "900 K": 0.0027}, "c": {"600 K": 2.5e-05, "900 K": 0.0028}}, "undoped_carriers_of_each_sign_per_cm3": {"600 K": 180000000000000.0, "900 K": 2.1e+16}, "fermi_level_below_the_valence_band_top_eV": {"300 K": [-0.07, -0.01, 0.09, 0.35], "600 K": [-0.21, -0.08, 0.06, 0.34], "900 K": [-0.37, -0.19, 0.01, 0.32]}, "conductivity_mass_in_electron_masses": {"300 K": [0.67, 0.67, 0.66, 0.65], "600 K": [0.65, 0.65, 0.64, 0.65], "900 K": [0.64, 0.64, 0.64, 0.66]}, "seebeck_mass_in_electron_masses": {"300 K": [0.92, 0.96, 1.1, 1.2], "600 K": [1.1, 1.1, 1.1, 1.3], "900 K": [1.1, 1.1, 1.1, 1.3]}, "highest_power_factor_over_relaxation_time_1e10_W_per_m_K2_s": {"300 K": 7.8, "600 K": 23, "900 K": 49}, "doping_at_that_power_factor_per_cm3": {"300 K": 1e+20, "600 K": 1e+21, "900 K": 1e+21}, "seebeck_coefficient_at_that_power_factor_microvolt_per_K": {"300 K": 112, "600 K": 73, "900 K": 107}, "with_a_coefficient_of_at_least_100_microvolt_per_K": {"highest_power_factor_over_relaxation_time_1e10_W_per_m_K2_s": {"600 K": 22}, "doping_at_that_power_factor_per_cm3": {"600 K": 3e+20}, "seebeck_coefficient_at_that_power_factor_microvolt_per_K": {"600 K": 125}}, "gap_of_these_bands_eV": 1.26}, "structure": {"cell": {"a": 3.645, "c": 6.203}, "sites": [["Mg", "1a", 0, 0, 0], ["Be", "2d", "1/3", "2/3", 0.3738], ["P", "2d", "1/3", "2/3", 0.7329]], "relaxed_in": "r²SCAN", "starting_structure": "a calculated one from the Materials Project"}, "ground_state": {"method": "r²SCAN", "program": "dft", "energy_above_hull_meV_per_atom": 0, "magnetic_order": "none"}, "notes_on_the_results": {"notes": ["The bands are r²SCAN's, corrected by a fit to HSE06's own levels at 72 k-points. Near the edges the fit misses a point that is left out of it by about 1 meV, on average.", "The bands have a gap of 1.26 eV, against a gap of 1.06 eV in r²SCAN with spin–orbit coupling.", "Within 0.3 eV of their top, the valence bands have maxima at Γ (one valley) and at Γ (one valley, 0.04 eV lower).", "The sums count the calculated bands' states within 1.2 eV of the band edges, with BoltzTraP2's limit on the Fermi function's argument (fd._FD_XMAX) set to 60. For the second set, our script finds the mean squared velocity at each energy in bins of 0.005 meV, on up to eight randomly shifted k-meshes.", "BoltzTraP2 interpolated the bands from 208 k-points that symmetry leaves distinct, and misses further points near the edges by about 1 meV. As a check, the sums were repeated with those further points in the interpolation, with other random shifts. That changes the given tables of Seebeck coefficients and conductivities by 2% or less, with a coefficient's size taken as at least 86 μV/K and at most 500.", "The undoped values hang on the gap, and the coefficient above all on the assumption that electrons and holes have the same relaxation time. At 600 and 900 K they hold only for a perfect crystal, since a real one's defects can outnumber so few carriers. At 300 K so few carriers cross the gap that they aren't given.", "The highest power factor is sought among the dopings of 10¹⁷ to 10²¹ per cm³ that give the coefficient the carriers' own sign, and leave the Fermi level within 0.5 eV of the gap. At 600 and 900 K it is still rising at one of those limits. At 600 K its coefficient is under 100 μV/K in size, so the carriers' own conduction of heat would leave a poor thermoelectric.", "The remaining notes are on the crystal's structure and ground state.", "At its size, the gap in r²SCAN is typically 20 to 40% too narrow, by our tests, and can be under half the real one."]}, "run_times": {"this_property": ["r²SCAN+SOC single point with band energies, 4 runs (5 atoms, 196 k-points): from 9 s (bands at 10 k-points) to 16 s (bands at 72 k-points) on 4 vCPUs (Intel Xeon), summing to 50 s.", "r²SCAN+SOC single point with band energies (5 atoms, 196 k-points, bands at 138 k-points): 14 s on 16 vCPUs (Intel Xeon).", "Gaussian-process model of a hybrid's correction to the bands, 3 runs: 1 to 2 s each on 4 vCPUs (AMD EPYC), summing to 5 s.", "HSE06+SOC single point with band energies, 2 runs (5 atoms, 144 k-points, light settings): 46 s (bands at 20 k-points) and 59 s (bands at 28 k-points) on 16 vCPUs (Intel Xeon).", "BoltzTraP2, band interpolation and Boltzmann transport, 2 runs (5 atoms, 5 bands): 12 s (208 irreducible k-points) and 12 s (248 irreducible k-points) on 4 vCPUs (AMD EPYC).", "BoltzTraP2, band interpolation and search for valleys (5 atoms, 5 bands, 208 irreducible k-points): 4 s on 4 vCPUs (AMD EPYC).", "Together these used 37 vCPU-minutes."]}}